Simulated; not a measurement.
{"formula": "YPt2O6", "space_group": "P-31m", "property": "electric field gradients and quadrupole couplings", "method": {"name": "r²SCAN", "program": "dft", "known_error": "In our tests on 74 crystals, none a known magnet or with a U, 83 quadrupole couplings lay typically 10% from the measured ones, but small ones can be far off, and in four salts with nearly degenerate d orbitals Fe's Mössbauer splittings were mostly 1.6 to 3 times too large."}, "notes": ["The gradients are for atoms at rest. Vzz is the tensor's principal value of largest size. A coupling is the size of eQVzz/h, for the isotope's tabulated quadrupole moment Q (Stone, IAEA, INDC(NDS)-0833, 2021).", "Spin–orbit coupling is left out, which can move the gradients at and beside Pt. In our tests it moved some heavy elements' by next to nothing, and Bi's in Bi₂Se₃ by over half.", "The gradients are those of the magnetic state, whose order, uneven filling of the orbitals or slight distortion can give a site a gradient or an asymmetry that the structure's symmetry forbids. Where it makes a site's atoms differ, the largest is given. An NQR line leaves out the hyperfine field of that order, which would split it.", "The remaining notes are on the crystal's structure and ground state.", "Without a U, r²SCAN can turn an insulating oxide or halide with moments into a metal.", "r²SCAN can give a metal moments that are too large, or that the real one lacks, and can choose the wrong order."], "caution": "Some of these results are doubtful; see the notes after them.", "structure": {"cell": {"a": 5.212, "c": 4.793}, "sites": [["Y", "1a", 0, 0, 0], ["Pt", "2d", "1/3", "2/3", 0.5], ["O", "6k", 0.3546, 0, 0.2778]], "relaxed_in": "r²SCAN", "starting_structure": "a calculated one from the Alexandria database"}, "values": {"sites": {"Y": {"Vzz_1e21_V_per_m2": -4.25, "asymmetry": 0.0}, "Pt": {"Vzz_1e21_V_per_m2": null}, "O": {"Vzz_1e21_V_per_m2": -11.7, "asymmetry": 0.51, "Vzz_axis": "at 90° to its shortest bond (to Pt)", "isotope": "17O", "quadrupole_coupling_size_MHz": 7.27, "highest_NQR_line_MHz": 2.08}}}, "ground_state": {"method": "r²SCAN", "program": "dft", "energy_above_hull_meV_per_atom": 97, "magnetic_order": "ferromagnetic"}, "notes_on_the_results": {"notes": ["In 10²¹ V/m², Vzz comes out as +3.52 (asymmetry 0.00) at Pt. That isn't given as a value, since it's what is left of large parts that cancel, on which our codes have disagreed.", "By Löwdin's projections, O's p orbital along the axis of Vzz holds 1.81 electrons, and the two across it 1.55 each on average. These counts move charge from anions to cations, so they compare only between sites with like neighbours, and to about 0.03 electron. In our tests such counts followed large changes of a gradient, but not always those of about 10%.", "At Y, a coarser mesh of k-points may change the gradient by up to a quarter, or by 0.04 × 10²¹ V/m² where it is small.", "The remaining notes are on the crystal's structure and ground state.", "The Pt ions lie on a symmetry axis and, by a rough count from the net moment, may have their d level partly filled. Uniform strains that split it led to no clearly lower state, but no run started from a Jahn–Teller distortion that alternates from ion to ion. So r²SCAN could have missed a gap that needs such a distortion, or an order of the orbitals or charges.", "Spin–orbit coupling takes the ground state's density of states at the Fermi level from 0.57 to 0.82 per eV per atom. So large a change may come from a sharp peak, and is then unreliable.", "Spin–orbit coupling takes the ground state's largest spin moment from 0.16 to 0.09 μB."]}, "run_times": {"this_property": ["r²SCAN single point with electric field gradients, 2 runs (9 atoms, spin-polarised): 28 s (1,872 k-points) and 61 s (4,116 k-points) on 16 vCPUs (AMD EPYC).", "r²SCAN single point (9 atoms, 1,100 k-points, spin-polarised): 24 s on 16 vCPUs (AMD EPYC).", "Together these used 30 vCPU-minutes."]}}